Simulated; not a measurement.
{"property": "binding energies and charge levels of a defect pair", "host": "α-Al₂O₃", "formula": "Al2O3", "space_group": "R-3c", "defect": "an interstitial H next to an interstitial H", "symbol": "H_i–H_i", "method": "The defects' values and the gaps are calculated by DFT, and not measured. The main ones are the hybrid HSE06's, with PBE0's and r²SCAN's beside them where those were obtained. The program is the DFT code, a plane-wave PAW code, at 420 eV, with one mean-value k-point in each supercell. In every functional the cell is held at r²SCAN's lattice, and the host's sites and the distances between them are r²SCAN's. At each charge r²SCAN relaxed many starts in the small cell (sites, bonds made or broken, spins and random moves), and the best of those in the main cell. HSE06 then relaxed the best few at the charges that might be stable, with further starts where a carrier might settle on one atom. PBE0, whose gap is wider, relaxed HSE06's lowest states again. Charged cells have Kumagai and Oba's correction (Phys. Rev. B 89, 195205), by our own code, with the static permittivity. Band edges are the perfect crystal's in the same functional, a hybrid's from a coarse mesh plus r²SCAN's change to a fine one, and they aren't shifted to the measured gap. As a check of the size, r²SCAN's lowest structures were relaxed again in the large cell. There is no spin–orbit coupling, dispersion term or vibrational energy. Each run's spin is collinear and fixed. Open shells with no net spin were tried only on dangling bonds in a covalent crystal, or where some moments had turned over by themselves. Holes on separate anions were mostly tried only with parallel spins, so their net spin is undecided.", "known_error": "Against 60 measured levels of pairs, most of them in Si and none a deep one in an oxide, this method's HSE06 missed by 0.09 eV on average and by at most 0.42, so close levels or spins may be in the wrong order, and 14 of the 60 came out metastable or at or beyond a band's edge. Against 18 measured binding energies HSE06 missed by 0.21 eV on average and by at most 0.74, nearly always binding too strongly. Other functionals' values weren't checked against measurements. Levels in wide-gap oxides and nitrides are probably less sure, since they move with the share of exact exchange. The large cell moved about 95% of r²SCAN's levels and bindings by 0.09 eV or less, though it tends to move a layered host's further. Searching 61 defects again, with three times the random moves, found a lower state in HSE06 for 5 of them, by 0.2 to 0.5 eV, and at 7 of 183 stable charges.", "definitions": "The two parts are nearest neighbours of their kinds of site, and an interstitial lies beside its partner or on an atom beside it. A binding energy is the separate parts' energy less the pair's, so it's positive where they attract. At a fixed charge the parts share it in the cheapest way that their counted states allow, which may leave a hole (h⁺) or an electron (e⁻) to the crystal. At a given Fermi level each has its own stable charge, and electrons come and go at that level. A neutral defect is the lowest of its neutral state and its charged ones with their carriers given to the crystal, at the band's edge or self-trapped. Each charge has the lowest sites, shape and spin that were found for it, so a level may join states on unlike sites. Levels are thermodynamic. Stable charges, structures and unlabelled values are HSE06's. A level at or just beyond an edge is of a localised state, and may lie inside the real gap, above all where HSE06's is too narrow. Another functional's values are for the same charges, from its own valence band, and may lie outside its own gap. They're left out where no such state was obtained in it, or its lowest isn't counted. A state isn't counted if a carrier has over 30% of its weight spread on the far half of the atoms, so shallow, hydrogen-like levels are missing, and such a donor or acceptor shows as charged across the gap. Nor is one in which the host breaks down at an extreme charge, by joining its anions with more holes than the parts bring or by further atoms leaving their sites, though most that have a milder charge's shape do count, as do most pairs with v_O at +2. Such states weren't searched in full. A state's energy is its cell's less the perfect cell's, with its electrons exchanged at the valence band's top and no reservoir for its atoms. Its nearest atoms are in Å from its middle. An atom's moment is the spin in its share of the cell, which can be a neighbour's dangling bond's. A small v is a vacancy.", "notes_with_values_in_HSE06_unless_they_name_another_method": ["Some of these results are doubtful; see the notes after them."], "band_gap_eV": {"HSE06": 8.11, "PBE0": 8.86, "r2SCAN": 7.14}, "binding_energies": {"at_fixed_charge": [{"reaction": "H_i(+1) + H_i(+1) + h⁺ → H_i–H_i(+3)", "binding_eV": {"HSE06": 0.51}}, {"reaction": "H_i(+1) + H_i(+1) → H_i–H_i(+2)", "binding_eV": {"HSE06": 0.32, "PBE0": 0.31, "r2SCAN": 0.26, "r2SCAN_in_the_large_cell": 0.23}}, {"reaction": "H_i(-1) + H_i(+1) → H_i–H_i(0)", "binding_eV": {"HSE06": 3.05, "PBE0": 3.05, "r2SCAN": 3.13, "r2SCAN_in_the_large_cell": 3.12}}, {"reaction": "H_i(-1) + H_i(-1) → H_i–H_i(-2)", "binding_eV": {"HSE06": -0.25, "PBE0": -0.25, "r2SCAN": -0.25, "r2SCAN_in_the_large_cell": -0.18}}], "by_fermi_level_in_HSE06": [{"fermi_level": "the valence band's top", "reaction": "H_i(+1) + H_i(+1) → H_i–H_i(+3) + e⁻", "binding_eV": {"HSE06": 0.51}}, {"fermi_level": "mid-gap", "reaction": "H_i(+1) + H_i(+1) → H_i–H_i(+2)", "binding_eV": {"HSE06": 0.32}}, {"fermi_level": "the conduction band's bottom", "reaction": "H_i(-1) + H_i(-1) → H_i–H_i(-2)", "binding_eV": {"HSE06": -0.25}}], "between_neutral_defects_in_HSE06": {"binding_eV": {"HSE06": 4.2}, "with_their_carriers_in_the_crystal": []}}, "stable_charges_in_HSE06": [3, 2, 0, -2], "charge_transition_levels": [{"transition": "(+3/+2)", "above_valence_band_eV": {"HSE06": 0.19, "r2SCAN": -0.43}, "below_conduction_band_in_HSE06_eV": 7.91}, {"transition": "(+2/0)", "above_valence_band_eV": {"HSE06": 4.12, "PBE0": 4.5, "r2SCAN": 3.21, "r2SCAN_in_the_large_cell": 3.19}, "below_conduction_band_in_HSE06_eV": 3.99}, {"transition": "(0/-2)", "above_valence_band_eV": {"HSE06": 7.14, "PBE0": 7.52, "r2SCAN": 6.33, "r2SCAN_in_the_large_cell": 6.29}, "below_conduction_band_in_HSE06_eV": 0.97}], "levels_of_metastable_charges_between": [{"transition": "(+2/+1)", "above_valence_band_eV": {"HSE06": 6.32, "r2SCAN": 5.27}, "below_conduction_band_in_HSE06_eV": 1.78}, {"transition": "(+1/0)", "above_valence_band_eV": {"HSE06": 1.92, "r2SCAN": 1.14}, "below_conduction_band_in_HSE06_eV": 6.19}, {"transition": "(-1/-2)", "above_valence_band_eV": {"HSE06": 5.17, "r2SCAN": 4.44}, "below_conduction_band_in_HSE06_eV": 2.94}], "parts_alone": {"H_i": {"stable_charges_in_HSE06": [1, -1], "charge_transition_levels": [{"transition": "(+1/-1)", "above_valence_band_eV": {"HSE06": 5.49, "PBE0": 5.87, "r2SCAN": 4.64, "r2SCAN_in_the_large_cell": 4.64}, "below_conduction_band_in_HSE06_eV": 2.62}], "levels_of_metastable_charges_between": [{"transition": "(+1/0)", "above_valence_band_eV": {"HSE06": 6.06, "PBE0": 6.45, "r2SCAN": 5.1, "r2SCAN_in_the_large_cell": 5.1}, "below_conduction_band_in_HSE06_eV": 2.04}, {"transition": "(0/-1)", "above_valence_band_eV": {"HSE06": 4.91, "PBE0": 5.3, "r2SCAN": 4.18, "r2SCAN_in_the_large_cell": 4.17}, "below_conduction_band_in_HSE06_eV": 3.19}]}}, "states": [{"method": "HSE06", "charge": 3, "stable_for_fermi_levels_eV": [0.0, 0.19], "net_spin_μB": 1, "structure": "One Al lies between the sites, with 6 O at 1.80 to 2.00 Å. One H lies between the sites, with 1 O at 0.99 Å. One H lies between the sites, with 1 O at 0.98 Å. A 6-fold site of Al is empty, 1.58 Å from the Al, 1.43 Å from the H and 1.40 Å from the H. Its largest moments, in μB, are 0.76 on O.", "energy_eV": {"HSE06": -36.944}, "of_which_Kumagai_Oba_correction_eV": 1.47, "nearest_atoms": ["Al -0.30 0.15 1.46", "H -0.17 -1.18 -0.67", "H 0.76 0.89 -0.67", "O 0.48 1.41 -1.47", "O 0.42 -1.20 -1.46", "O -1.15 -1.25 0.68", "O 1.35 0.09 0.70", "O -1.06 1.63 0.74", "O -1.79 0.19 2.76", "O 0.52 1.42 2.78", "O 0.42 -1.19 2.76", "O -1.89 0.09 -1.63", "Al -0.31 -2.71 -2.36", "Al -0.31 2.91 -0.57", "Al 2.18 1.53 -2.36", "Al 2.14 -1.25 -0.59", "O 1.36 -2.47 0.72", "O -1.93 -2.72 -1.44", "O 1.15 2.87 0.72", "O 2.99 0.14 -1.44", "Al -0.28 0.14 3.95", "Al -0.29 0.14 -2.83", "Al -2.71 -1.28 -0.57"]}, {"method": "HSE06", "charge": 2, "stable_for_fermi_levels_eV": [0.19, 4.12], "net_spin_μB": 0, "structure": "One Al lies between the sites, with 6 O at 1.80 to 2.02 Å. One H lies between the sites, with 1 O at 0.98 Å. One H lies between the sites, with 1 O at 0.98 Å. A 6-fold site of Al is empty, 1.58 Å from the Al, 1.42 Å from the H and 1.42 Å from the H.", "energy_eV": {"HSE06": -36.751}, "of_which_Kumagai_Oba_correction_eV": 0.656, "nearest_atoms": ["Al -0.31 0.15 1.46", "H -0.17 -1.17 -0.68", "H 0.76 0.90 -0.66", "O 0.52 1.43 -1.45", "O 0.44 -1.23 -1.45", "O 1.35 0.08 0.72", "O -1.15 -1.27 0.72", "O -1.04 1.64 0.78", "O -1.79 0.18 2.76", "O 0.53 1.41 2.79", "O 0.42 -1.20 2.77", "O -1.79 0.12 -1.57", "Al -0.32 2.89 -0.57", "Al 2.16 1.52 -2.36", "Al -0.31 -2.71 -2.36", "Al 2.14 -1.26 -0.58", "Al -0.36 0.12 -2.74", "O 1.16 2.87 0.73", "O 1.37 -2.48 0.73", "O -1.92 -2.72 -1.44", "Al -2.63 -1.18 -0.66", "O 2.99 0.13 -1.43", "Al -0.29 0.13 3.95"], "next_state_found": {"method": "HSE06", "higher_by_eV": {"HSE06": 0.66}, "net_spin_μB": 0, "structure": "One H lies between the sites, with 1 O at 0.99 Å. One H lies between the sites, with 1 O at 0.99 Å. Those two atoms are 2.09 Å apart."}}, {"method": "HSE06", "charge": 1, "stable_for_fermi_levels_eV": null, "net_spin_μB": 1, "structure": "One H lies between the sites, with 1 H at 1.14 Å, 4 O at 1.76 to 2.12 Å and 2 Al at 1.98 to 2.11 Å. One H lies between the sites, with 1 O at 1.06 Å and 1 H at 1.14 Å. Those two atoms are 1.14 Å apart. Its largest moments, in μB, are 0.47 on H and 0.10 on O.", "energy_eV": {"HSE06": -30.427}, "of_which_Kumagai_Oba_correction_eV": 0.2}, {"method": "HSE06", "charge": 0, "stable_for_fermi_levels_eV": [4.12, 7.14], "net_spin_μB": 0, "structure": "One H lies between the sites, with 1 H at 0.71 Å, 3 O at 1.77 to 1.99 Å and 2 Al at 1.97 to 1.99 Å. One H lies between the sites, with 1 H at 0.71 Å, 3 O at 1.77 to 1.98 Å and 2 Al at 1.97 to 1.98 Å. Those two atoms are 0.71 Å apart.", "energy_eV": {"HSE06": -28.512}, "of_which_Kumagai_Oba_correction_eV": 0, "nearest_atoms": ["H 0.24 -0.27 -0.01", "H -0.24 0.27 0.01", "O 0.95 -1.44 -1.13", "O -0.94 1.44 1.13", "O -1.72 -0.10 -1.13", "O 1.72 0.10 1.14", "Al 0.00 0.00 -1.94", "Al 0.00 0.00 1.95", "O 0.77 1.54 -1.13", "O -0.77 -1.54 1.14", "Al -2.41 1.39 -0.24", "Al 2.41 -1.39 0.24", "Al 0.00 -2.78 -0.23", "Al 0.00 2.78 0.24"]}, {"method": "HSE06", "charge": -1, "stable_for_fermi_levels_eV": null, "net_spin_μB": 1, "structure": "One H lies between the sites, with 2 Al at 1.91 to 1.94 Å and 6 O at 2.01 to 2.05 Å. One H lies between the sites, with 2 Al at 1.65 Å. Those two atoms are 5.11 Å apart. Its largest moments, in μB, are 0.65 on H.", "energy_eV": {"HSE06": -19.402}, "of_which_Kumagai_Oba_correction_eV": 0.12}, {"method": "HSE06", "charge": -2, "stable_for_fermi_levels_eV": [7.14, 8.11], "net_spin_μB": 0, "structure": "One H lies between the sites, with 2 Al at 1.64 to 1.66 Å. One H lies between the sites, with 2 Al at 1.64 to 1.66 Å. Those two atoms are 5.07 Å apart.", "energy_eV": {"HSE06": -14.235}, "of_which_Kumagai_Oba_correction_eV": 0.544, "nearest_atoms": ["H 0.01 -1.33 2.16", "H -0.01 1.33 -2.16", "Al -0.02 -1.34 0.52", "Al 0.02 1.34 -0.52", "Al 0.01 1.35 -3.81", "Al -0.01 -1.35 3.81", "O 0.99 -0.14 -3.29", "O -0.99 0.14 3.29", "O 1.79 -1.27 3.30", "O -1.79 1.27 -3.30", "O 0.98 -2.86 1.03", "O -0.98 2.86 -1.03", "O 1.81 1.51 -1.06", "O -1.81 -1.51 1.06", "O 0.81 0.26 0.98", "O -0.81 -0.26 -0.98", "O 0.80 2.96 -3.29", "O -0.80 -2.96 3.29"], "next_state_found": {"method": "HSE06", "higher_by_eV": {"HSE06": 0.2}, "net_spin_μB": 0, "structure": "One H lies between the sites, with 2 Al at 1.64 to 1.66 Å. One H lies between the sites, with 2 Al at 1.64 to 1.66 Å. Those two atoms are 3.58 Å apart."}}], "search": {"charges_tried": [-4, -3, -2, -1, 0, 1, 2, 3, 4], "r2SCAN_relaxations_in_the_small_cell": 499, "r2SCAN_relaxations_in_the_main_cell": 42, "HSE06_relaxations": 9}, "host_crystal": {"lattice": "relaxed in r²SCAN", "primitive_cell_Å": ["-4.7587 0.0000 0.0000", "2.3794 -4.1212 0.0000", "-2.3794 1.3737 4.3315"], "atoms_Å": ["Al -4.7587 0.0000 1.9243", "Al 0.0000 -2.7474 2.4072", "Al -2.3794 -1.3737 0.2415", "Al -2.3794 -1.3737 4.0901", "O -3.3008 0.0000 3.2487", "O -1.4579 -2.7474 1.0829", "O -3.1083 -2.8586 3.2487", "O -1.6504 0.1112 1.0829", "O -0.7289 -1.2626 3.2487", "O -4.0298 -1.4849 1.0829"], "static_permittivity_in_r2SCAN_xx_yy_zz": [9.3, 9.3, 11.3], "supercells": {"small": {"atoms": 80, "nearest_image_Å": 9.5}, "main": {"atoms": 190, "nearest_image_Å": 12.7, "matrix": [[-2, -3, -1], [0, 2, -1], [3, 0, -1]], "k_point": [0.23, -0.23, -0.25]}, "large": {"atoms": 380, "nearest_image_Å": 16.1}}}, "notes_on_the_results": {"notes_with_values_in_HSE06_unless_they_name_another_method": ["H_i–H_i(+3) wasn't searched in full, and its shape wasn't carried to further charges."]}, "run_times": ["search of many r²SCAN relaxations, four at a time, in the small cell, 11 runs (81 to 82 atoms): 415 to 1,128 s each on 16 vCPUs (AMD EPYC, Intel Xeon).", "r²SCAN relaxation, in the main cell, 43 runs: 32 to 220 s each on 8 vCPUs (AMD EPYC, Intel Xeon).", "HSE06 band edges, in the primitive cell (10 atoms): 9 s on 32 vCPUs (AMD EPYC).", "r²SCAN band edges, in the primitive cell, 2 runs (10 atoms): 8 to 29 s each on 32 vCPUs (AMD EPYC).", "HSE06 relaxation, in the main cell, 10 runs: 5 to 18 s each on one H100.", "r²SCAN relaxation, in the large cell: 32 s on 32 vCPUs (AMD EPYC).", "r²SCAN relaxation, in the large cell, 3 runs: 5 to 6 s each on one H100.", "PBE0 relaxation, in the main cell, 4 runs: 5 to 6 s each on one H100.", "PBE0 band edges, in the primitive cell (10 atoms): 10 s on 32 vCPUs (AMD EPYC)."]}